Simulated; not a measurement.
{"property": "capture of carriers at a defect's level", "host": "β-Si₃N₄", "formula": "Si3N4", "space_group": "P6_3/m", "defect": "Tc on a site of Si", "symbol": "Tc_Si", "level": "(0/-1)", "series": ["Capture at the levels of Tc_Si in β-Si₃N₄", "Capture at the (0/-1) level of Tc_Si in β-Si₃N₄, alone and with a neighbouring defect", "Capture at the (0/-1) level of defects on a site of Si in β-Si₃N₄", "Capture at the (0/-1) level of Tc on a cation's site, in several hosts"], "method": "Every value is calculated by DFT, and not measured, in our plane-wave PAW DFT code. Each is under its method's name: the screened hybrid HSE06; DD-r²SCAN, which is r²SCAN with a share of 1/ε∞ = 0.248 of unscreened exact exchange; the middle-range hybrid HISS; or plain r²SCAN, whose gap is too narrow. The cell has 168 sites, on r²SCAN's lattice, with one mean-value k-point and smooth cutoffs centred on 480 eV (HSE06 and HISS) and 510 eV (DD-r²SCAN and r²SCAN). Each charge's start came from a search of many sites, shapes and spins in r²SCAN and HSE06. HSE06 relaxed those starts. To find two states that a downhill path joins, one charge's structure is then given the other charge and relaxed. Each method relaxed both states at those spins, and followed each along the line through the minima, with closed shells kept unpolarised. Lower electronic states were searched for at both minima's structures, and not at the other points. The points take a looser SCF tolerance than the default, which moved a test's energy by under 0.2 meV. Where the carrier leaves its orbital on the defect, the difference of the two curves is extended as a straight line. Levels have Kumagai and Oba's correction (Phys. Rev. B 89, 195205), and count from that method's own band edges. The ions beyond the cell are added, as a second vibration that a point charge displaces, to the relaxation energies, Huang–Rhys factors, light, barriers and cross-sections. Cross-sections follow Alkauskas, Yan and Van de Walle (Phys. Rev. B 90, 075202), on each method's anharmonic curves. All take HSE06's electron–phonon coupling with the bands within 26 meV of the edge, uncorrected for the cell's charge, and a point charge's Sommerfeld factor at HSE06's harmonic mean mass. That analysis is by our own code. There is no spin–orbit coupling, dispersion term, vibrational entropy or narrowing of the gap by vibrations.", "lab_check": {"result": "This kind missed most of the marks that were set before it was compared with measurements. Only its levels passed. The figures are HSE06's, mostly for Si, Ge and GaN, and no gate oxide or silicon nitride was checked.", "levels": "Passed in HSE06 and DD-r²SCAN, and missed in the other two. 55 of 57 were found, and missed by 0.13 eV on average (10% of the gap), and by up to 0.67. DD-r²SCAN's missed by 0.13, HISS's by 0.18 and r²SCAN's by 0.28. Differences within a host missed by 0.14 eV, which is 90% of their mean size, though those over 0.2 eV had the right sign in 93% of pairs. The only three in oxides (Ga₂O₃ and ZnO) were all about 0.4 eV too shallow (34 to 71% of their depth). HSE06's gaps of GaN and AlN are 8% too narrow, and the other hybrids' 5 to 16% too wide. Oxides' gaps may be further off.", "relaxation_energies": "Missed. 20 were too large by 0.17 eV on average (53% of the measured mean), as an offset and not a factor, and the other hybrids' were larger still. In GaN about 0.07 eV of that comes from how the measured ones are defined. Changes within a host were good to 28%, and those over 0.1 eV had the right sign in 96% of pairs. Ten phonon energies were 37% too low, largely as they leave out the ions beyond the cell.", "light": "Missed. All 16 energies were too low, by 0.45 eV on average (17%; DD-r²SCAN's missed by 12% and HISS's by 11%) and by up to 1.3 in ZnO, though changes over 0.2 eV within a host all had the right sign. Ten widths in GaN were within 11% on average, but their order was unreliable.", "cross_sections": "Missed badly. 30 of 44 got a value. The 16 that release under three times their relaxation energy were off by a median factor of 10, and by up to 10⁵. The other 14 were off by a median factor of about 6,000, and by up to 10¹⁰ or more, nearly all too low, as were all 7 at attractive centres.", "barriers": "Missed. The cross-sections' own had a value for only 11, which missed by 0.02 eV on average, or as much as their size. Of the 16 classical barriers on the curves, 8 were under 0.1 eV, and the rest were 0.12 to 2.3 eV. So a high barrier or a small cross-section here doesn't show that the real capture is slow."}, "known_error": "A random sample, of 69 levels of 25 defects, was repeated in HSE06 in a cell about twice as large, at one k-point. In gaps over 2 eV the levels moved by 0.3% of the gap on average, the relaxation energies by 1.5% of their mean and the barriers by 5% of theirs. In narrower gaps those were 1.3%, 7% and 27%, the last mostly in a few cases. Cross-sections typically moved under twofold, but at worst by over 10⁵ (in Ge). By the later, fuller set of those repeats, about one in nine distances between the minima, and one in seven Huang–Rhys factors, moved by 10% or more. Searching 26 crossings in all coordinates changed their barriers by about 20% of their mean, and lowered 5 by over 0.1 eV. In a small cell, VASP's HSE06 repeated 172 sums of the two relaxation energies to 0.3% of their mean in the wider gaps, and to 0.5% in the narrower. In one more it ended in another electronic state, and was 55% higher. A barrier that rests on an extended curve is rough. Searching 47 defects again, with three times the random moves, found a state that was over 0.1 eV lower at 5 of their 154 stable charges (3%), all in oxides.", "definitions": "Q is the mass-weighted distance along the straight line from the higher charge's minimum (x = 0) to the lower's (x = 1). A charge's relaxation energy is its energy at the other's structure above its own minimum. Its phonon energy is from the cell's curvature along Q about that minimum, and its Huang–Rhys factor counts the phonons in its relaxation. A barrier on the curves is the least classical energy at which the two states meet, with the carrier at its band's edge. Tunnelling or a crossing off the line can make a real activation energy far lower, and a repulsive centre's field adds to it. Marcus's is (released − λ)²/4λ, for the mean relaxation energy λ, where the two are within twofold. A capture is inverted if it releases more than the final charge's relaxation energy. Light's energies are vertical ones, between the level and that band's edge. They're given where they lie in the gap and both charges keep the carrier on the defect, and don't show that it glows. A width is at half height, for a Gaussian. It takes one vibration along the line for all those in the cell, and so is narrower than they would give wherever soft and stiff ones both take part. A cross-section is for direct capture by many phonons alone, into one final structure, and is the coefficient over √(3kT/m), with the density-of-states mass. It leaves out capture through excited or hydrogen-like states, other vibrations, Auger capture and light, so a real one can be far larger. The carrier is taken to be in its band, though many oxides trap holes by themselves. A host's atom between the sites, with an empty site beside it, has sometimes just swung aside by about 1 Å, with its bonds whole. A small v is a vacancy.", "band_gap_eV": {"HSE06": 5.77, "DD-r²SCAN": 6.95, "HISS": 6.62, "r²SCAN": 4.99}, "level_above_valence_band_eV": {"HSE06": 3.1, "DD-r²SCAN": 3.67, "HISS": 3.51, "r²SCAN": 2.62}, "distance_between_the_minima_u½Å": {"HSE06": 1.4, "DD-r²SCAN": 1.39, "HISS": 1.38, "r²SCAN": 1.39}, "longest_move_of_an_atom_Å": {"HSE06": 0.11, "DD-r²SCAN": 0.11, "HISS": 0.11, "r²SCAN": 0.11}, "part_of_each_relaxation_energy_from_ions_beyond_the_cell_eV": 0.21, "states": [{"charge": 0, "net_spin_μB": 1, "structure_in_HSE06": "One Tc lies on a 4-fold site of Si, with 4 N at 1.87 to 2.01 Å.", "relaxation_energy_eV": {"HSE06": 0.66, "DD-r²SCAN": 0.68, "HISS": 0.71, "r²SCAN": 0.63}, "phonon_energy_meV": {"HSE06": 44, "DD-r²SCAN": 45, "HISS": 47, "r²SCAN": 43}, "Huang_Rhys_factor": {"HSE06": 12.0, "DD-r²SCAN": 12.0, "HISS": 12.0, "r²SCAN": 12.0}}, {"charge": -1, "net_spin_μB": 0, "structure_in_HSE06": "One Tc lies 0.38 Å from a 4-fold site of Si, with 5 N at 1.88 to 2.57 Å.", "relaxation_energy_eV": {"HSE06": 0.68, "DD-r²SCAN": 0.7, "HISS": 0.73, "r²SCAN": 0.64}, "phonon_energy_meV": {"HSE06": 45, "DD-r²SCAN": 46, "HISS": 48, "r²SCAN": 44}, "Huang_Rhys_factor": {"HSE06": 12.0, "DD-r²SCAN": 12.0, "HISS": 12.0, "r²SCAN": 12.0}}], "electron_capture": {"reaction": "Tc_Si(0) + e⁻ → Tc_Si(-1)", "centre": "neutral", "energy_released_eV": {"HSE06": 2.67, "DD-r²SCAN": 3.28, "HISS": 3.12, "r²SCAN": 2.37}, "barrier_rests_on_an_extended_curve_in": "DD-r²SCAN", "barrier_on_the_curves_eV": {"DD-r²SCAN": "over 2.5"}, "Marcus's_barrier_eV": {"HSE06": 1.49, "DD-r²SCAN": 2.43, "HISS": 2.01, "r²SCAN": 1.19}, "emitted_light_eV": {"HSE06": 1.99, "DD-r²SCAN": 2.58, "HISS": 2.39, "r²SCAN": 1.73}, "its_width_at_0_K_eV": {"HSE06": 0.51, "DD-r²SCAN": 0.52, "HISS": 0.53, "r²SCAN": 0.5}, "absorbed_light_that_frees_the_carrier_eV": {"HSE06": 3.33, "DD-r²SCAN": 3.97, "HISS": 3.83, "r²SCAN": 3.0}, "doubts_on_the_cross_section": "In HSE06 the capture releases over three times its relaxation energy, where one vibration gives far too little, and other routes usually take over. The coupling along the line is very weak, as it is where symmetry forbids it, so other vibrations, or a band just past the edge, may carry the capture.", "direct_multiphonon_cross_section_at_300_K_cm²": {"HSE06": "under 1e-24", "DD-r²SCAN": "under 1e-24", "HISS": "under 1e-24", "r²SCAN": "under 1e-24"}, "in_HSE06": {"coupling_eV_per_u½Å": 0.0007, "coupling_taken_at": "Tc_Si(-1)", "Sommerfeld_factor_at_300_K": 1.0}}, "hole_capture": {"reaction": "Tc_Si(-1) + h⁺ → Tc_Si(0)", "centre": "attractive", "energy_released_eV": {"HSE06": 3.1, "DD-r²SCAN": 3.67, "HISS": 3.51, "r²SCAN": 2.62}, "barrier_rests_on_an_extended_curve_in": "HSE06, DD-r²SCAN, HISS and r²SCAN", "barrier_on_the_curves_eV": {"DD-r²SCAN": "over 2.5", "HISS": "over 2.5"}, "Marcus's_barrier_eV": {"HSE06": 2.21, "DD-r²SCAN": "over 2.5", "HISS": "over 2.5", "r²SCAN": 1.54}, "emitted_light_eV": {"HSE06": 2.44, "DD-r²SCAN": 2.99, "HISS": 2.8, "r²SCAN": 1.99}, "its_width_at_0_K_eV": {"HSE06": 0.51, "DD-r²SCAN": 0.52, "HISS": 0.53, "r²SCAN": 0.5}, "absorbed_light_that_frees_the_carrier_eV": {"HSE06": 3.78, "DD-r²SCAN": 4.37, "HISS": 4.23, "r²SCAN": 3.26}, "doubts_on_the_cross_section": "In HSE06 the capture releases over three times its relaxation energy, where one vibration gives far too little, and other routes usually take over. An attractive centre often captures much faster through its hydrogen-like states.", "direct_multiphonon_cross_section_at_300_K_cm²": {"HSE06": "under 1e-24", "DD-r²SCAN": "under 1e-24", "HISS": "under 1e-24", "r²SCAN": 1.2e-23}, "in_HSE06": {"coupling_eV_per_u½Å": 0.0069, "coupling_taken_at": "Tc_Si(0)", "Sommerfeld_factor_at_300_K": 21.0}}, "agreement_between_methods": {"the_level_lies": {"in the gap's upper half": "HSE06, DD-r²SCAN, HISS and r²SCAN"}, "the_lower_barrier_on_the_curves_is": {"the electron's": "HSE06, HISS and r²SCAN", "neither, within 0.05 eV or both too high": "DD-r²SCAN"}, "the_electron's_capture_is": {"inverted": "HSE06, DD-r²SCAN, HISS and r²SCAN"}, "the_hole's_capture_is": {"inverted": "HSE06, DD-r²SCAN, HISS and r²SCAN"}, "range_of_λ_among_the_hybrids_as_percent_of_its_mean": 7}, "atoms_in_HSE06": {"orbital_that_takes_the_carrier": "By Löwdin's projections at x = 0.5 and one k-point, which can make like atoms differ, it has 73% on Tc1 (mostly d), 8% on N2 (mostly p) and 8% on N3 (mostly p), and 0% on the half of the atoms that is furthest from the defect.", "bonds_and_near_distances_that_change_most_Å_from_0_to_-1": ["N5–Tc1 2.683 → 2.574", "N4–Tc1 2.014 → 2.094", "N2–Tc1 1.903 → 1.969", "N3–Tc1 1.903 → 1.969", "Si2–N2 1.710 → 1.671", "Si1–N3 1.710 → 1.671"], "columns": "atom | place at x = 0, in Å from the defect's middle | move to x = 1, in Å | moments at x = 0 and 1, in μB | Bader charges likewise", "nearest_atoms": ["Tc1 | 0.00 0.00 0.00 | -0.06 0.10 0.00 | 0.71 0.00 | 1.69 1.39", "N1 | 0.47 1.81 0.00 | 0.03 0.08 0.00 | 0.00 0.00 | -1.96 -2.06", "N2 | -0.63 -0.68 1.66 | 0.01 -0.07 0.03 | 0.08 0.00 | -2.03 -2.15", "N3 | -0.63 -0.68 -1.66 | 0.01 -0.07 -0.03 | 0.08 0.00 | -2.03 -2.15", "N4 | 1.83 -0.83 0.00 | 0.00 0.03 0.00 | 0.02 0.00 | -2.10 -2.16", "N5 | -2.22 1.51 0.00 | 0.01 0.00 0.00 | 0.00 0.00 | -2.35 -2.35", "Si1 | -2.01 -1.67 -1.49 | 0.01 0.01 0.00 | 0.01 0.00 | 3.19 3.19", "Si2 | -2.02 -1.67 1.49 | 0.01 0.01 0.00 | 0.01 0.00 | 3.19 3.19"]}, "curves_in_HSE06": {"columns": "x | Q in u½Å | the cell's energy in eV above its own minimum, of Tc_Si(0) | of Tc_Si(-1). Brackets mark a point that the curve leaves out, as one charge's electrons are changing their state there or before it, and a dash one that wasn't obtained.", "points": ["-2.51 | -3.53 | 2.583 | (4.919)", "-1.81 | -2.54 | 1.385 | 3.361", "-1.17 | -1.64 | 0.591 | 2.092", "-0.56 | -0.78 | 0.137 | 1.114", "0.00 | 0.00 | 0.000 | 0.470", "0.25 | 0.35 | 0.028 | 0.266", "0.50 | 0.70 | 0.113 | 0.119", "0.75 | 1.05 | 0.256 | 0.030", "1.00 | 1.40 | 0.455 | 0.000", "1.54 | 2.16 | 1.083 | 0.141", "2.12 | 2.97 | (1.969) | 0.599", "2.71 | 3.80 | – | 1.395", "3.34 | 4.68 | – | 2.591"]}, "host_crystal": {"primitive_cell_Å": ["0.0000 0.0000 -2.9061", "3.8027 -6.5865 0.0000", "-7.6055 0.0000 0.0000"], "supercell_matrix": [[0, 2, 1], [0, 1, -1], [-4, -1, 0]], "nearest_image_Å": 13.2, "means_over_directions_in_r²SCAN": {"optical_permittivity": 4.02, "static_permittivity": 7.75, "mean_longitudinal_optical_phonon_meV": 130}, "masses_of_one_band_and_valley_in_HSE06": {"electron": {"density_of_states": 0.71, "harmonic_mean": 0.47}, "hole": {"density_of_states": 1.0, "harmonic_mean": 0.96}}}, "run_times": ["HSE06 relaxation and search for lower electronic states in our DFT code, 3 runs (168 atoms): 34 to 47 s each on one H100.", "HSE06 in our DFT code: both charges' relaxations, the points of both curves, and the searches for lower electronic states (168 atoms): 230 s on one H100.", "HSE06 relaxation of the perfect supercell, and band edges in the primitive cell, in our DFT code (168 atoms): 27 s on one H200.", "HSE06 electron–phonon couplings with the band edges in our DFT code (168 atoms): 110 s on one H100.", "DD-r²SCAN in our DFT code: both charges' relaxations, the points of both curves, and the searches for lower electronic states (168 atoms): 355 s on one H100.", "DD-r²SCAN relaxation of the perfect supercell, and band edges in the primitive cell, in our DFT code (168 atoms): 17 s on one H200.", "HISS in our DFT code: both charges' relaxations, the points of both curves, and the searches for lower electronic states (168 atoms): 316 s on one H100.", "HISS relaxation of the perfect supercell, and band edges in the primitive cell, in our DFT code (168 atoms): 37 s on one H200.", "r²SCAN in our DFT code: both charges' relaxations, the points of both curves, and the searches for lower electronic states (168 atoms): 1,140 s on 32 vCPUs (Intel Xeon).", "r²SCAN relaxation of the perfect supercell, and band edges in the primitive cell, in our DFT code (168 atoms): 12 s on 32 vCPUs (AMD EPYC)."]}